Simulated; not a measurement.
{"formula": "C18H14N4O3", "space_group": "P-1", "property": "Bader charges", "method": {"name": "r²SCAN+rVV10, with Bader's analysis of the density", "program": "our DFT code", "known_error": "In our tests on over 100 crystals, our DFT code's and VASP's mean charges of an element differed by 0.01 e in the median, and by about 0.3 e at most, in perchlorates, where our DFT code's match a calculation with all the electrons."}, "notes": ["Sites are numbered by element in the order of the structure's list, and are given only where an element's atoms differ by 0.05 e or more.", "A Bader charge is not an oxidation state: in a salt it's usually smaller, and in an alloy it also counts how the atoms share the space.", "Our own script averages the atoms' charges, and gives any maximum of the density on a bond between two like atoms of a non-metal or metalloid to those atoms.", "The remaining notes are on the crystal's structure and ground state.", "In a crystal of molecules, the gap in r²SCAN+rVV10 was typically 35 to 45% narrower than by G₀W₀ in our tests."], "values": {"mean_charges_e": {"C": 0.23, "H": 0.17, "O": -0.88, "N": -0.97}, "charges_of_unlike_sites_e": {"C1": -0.03, "C2": 0.55, "C3": -0.02, "C4": 0.56, "C5": -0.04, "C6": 0.54, "C7": 0.0, "C8": -0.01, "C9": -0.02, "C10": -0.01, "C11": 0.4, "C12": 0.03, "C13": 0.02, "C14": 0.96, "C15": -0.03, "C16": 0.75, "C17": 0.02, "C18": 0.44, "H1": 0.09, "H2": 0.09, "H3": 0.07, "H4": 0.64, "H5": 0.09, "H6": 0.19, "H7": 0.1, "H8": 0.09, "H9": 0.08, "H10": 0.63, "H11": 0.05, "H12": 0.08, "H13": 0.14, "H14": 0.07, "O1": -1.22, "O2": -0.66, "O3": -0.77, "N1": -1.34, "N2": -1.28, "N3": -0.71, "N4": -0.54}, "mean_basin_volumes_Å3": {"C": 10.1, "H": 5.6, "O": 17.0, "N": 15.5}}, "structure": {"cell": {"a": 5.436, "b": 12.215, "c": 12.503, "alpha": 69.22, "beta": 87.63, "gamma": 77.28}, "sites": [["C", "2i", -0.007, 0.0507, 0.1467], ["C", "2i", 0.001, 0.8123, 0.2291], ["C", "2i", 0.0163, 0.5823, 0.7191], ["C", "2i", 0.0549, 0.3927, 0.3947], ["C", "2i", 0.1031, 0.49, 0.1929], ["C", "2i", 0.1667, -0.0013, 0.8965], ["C", "2i", 0.1686, 0.8539, 0.2769], ["C", "2i", 0.1689, 0.9763, 0.2355], ["C", "2i", 0.2475, 0.441, 0.4188], ["C", "2i", 0.2946, 0.5395, 0.216], ["C", "2i", 0.2997, 0.0052, 0.5923], ["C", "2i", 0.3119, 0.1479, 0.2602], ["C", "2i", 0.3413, 0.0246, 0.2849], ["C", "2i", 0.3527, 0.6351, 0.0077], ["C", "2i", 0.366, 0.513, 0.3305], ["C", "2i", 0.4076, 0.6227, 0.1229], ["C", "2i", 0.4571, 0.0508, 0.6398], ["C", "2i", 0.4732, 0.1911, 0.3086], ["H", "2i", -0.0036, 0.7178, 0.2611], ["H", "2i", 0.0205, 0.8535, 0.89], ["H", "2i", 0.0436, 0.5091, 0.1051], ["H", "2i", 0.1495, 0.7227, 0.5454], ["H", "2i", 0.1633, 0.6202, 0.7387], ["H", "2i", 0.1411, 0.0584, 0.5334], ["H", "2i", 0.1607, 0.2133, 0.2037], ["H", "2i", 0.3029, 0.9419, 0.9657], ["H", "2i", 0.293, 0.7901, 0.3471], ["H", "2i", 0.2904, 0.1855, 0.9165], ["H", "2i", 0.3016, 0.4206, 0.5074], ["H", "2i", 0.417, 0.1473, 0.6166], ["H", "2i", 0.4601, 0.2852, 0.2922], ["H", "2i", 0.5161, 0.5499, 0.3488], ["O", "2i", 0.0544, 0.6777, 0.5169], ["O", "2i", 0.1875, 0.8448, 0.5692], ["O", "2i", 0.3683, 0.2371, 0.9499], ["N", "2i", 0.1625, 0.1164, 0.8573], ["N", "2i", 0.2993, 0.6461, 0.9153], ["N", "2i", 0.336, 0.8849, 0.6177], ["N", "2i", 0.458, 0.3113, 0.8558]], "relaxed_in": "r²SCAN+rVV10", "starting_structure": "a measured one from the Crystallography Open Database"}, "ground_state": {"method": "r²SCAN+rVV10", "program": "our DFT code", "energy_above_hull_meV_per_atom": 328, "magnetic_order": "none"}, "run_times": {"this_property": ["Our DFT code, r²SCAN+rVV10 single point with Bader charges (78 atoms, 60 k-points): 47 s on 16 vCPUs (AMD EPYC)."]}}